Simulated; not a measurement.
{"formula": "K2AgF4", "space_group": "Cmce", "property": "lattice thermal conductivity", "of": {"temperature_K": 300}, "method": {"name": "harmonic phonons by finite displacements in r²SCAN", "program": "Our DFT code for the forces and phonopy 4.13 for the interpolation, with our own scripts for the force constants and sums", "known_error": "In our tests of r²SCAN, 11 of 136 crystals with a measured structure had an imaginary mode, and in 7 crystals whose lowest mode was at 20i to 73i cm⁻¹, VASP's lay within 9 cm⁻¹ of it."}, "notes": ["The electrons are smeared by 0.15 eV, which weakens any anomaly that comes from the Fermi surface.", "The k-points can move a metal's low modes far: in our tests a denser mesh raised one by half in one metal, and made a large imaginary one real in another.", "The spectrum is that of this magnetic state, and weak moments that the real metal lacks could hide an instability.", "The remaining notes are on the crystal's structure and ground state.", "A real form can lie above another if it is made at high pressure or temperature. DFT can also misrank two forms, as r²SCAN puts rutile above anatase, and hcp Co above bcc.", "Without a U, r²SCAN can turn an insulating oxide or halide with moments into a metal.", "r²SCAN can give a metal moments that are too large, or that the real one lacks, and can choose the wrong order."], "caution": "Some of these results are doubtful; see the notes after them.", "structure": {"cell": {"a": 5.984, "b": 12.755, "c": 6.447}, "sites": [["K", "8f", 0, 0.1401, 0.4736], ["Ag", "4a", 0, 0, 0], ["F", "8e", 0.25, 0.48, 0.25], ["F", "8f", 0, 0.1642, 0.0634]], "relaxed_in": "r²SCAN", "starting_structure": "a measured one from the Crystallography Open Database"}, "values": {"conductivity_W_per_m_K": null}, "ground_state": {"method": "r²SCAN", "program": "our DFT code", "energy_above_hull_meV_per_atom": 20, "magnetic_order": "ferromagnetic", "kind_of_order_is_decided_in_this_method": false}, "notes_on_the_results": {"notes": ["No conductivity was calculated, since the Boltzmann equation needs every phonon to be real.", "The imaginary modes weren't calculated again with more k-points, although too few can make one where the bands are steep.", "There are imaginary modes at 2 of the 6 wavevectors that were calculated. The lowest calculated mode is 413i cm⁻¹ at Γ. It has 100% of its kinetic energy on F. F moves furthest. So in r²SCAN the crystal would distort at 0 K, but that functional can invent such a mode in a magnetic metal. In our test it gave a stable ferromagnet (hcp Co) a mode of about 250i cm⁻¹ in two codes, where PBEsol has a real one at 266 cm⁻¹.", "The remaining notes are on the crystal's structure and ground state.", "The crystal lies 20 meV per atom above another structure of this formula, one from the Materials Project in space group P2_1/c.", "The magnetic order is undecided, since the lowest states are too close to rank with confidence."]}, "run_times": {"this_property": ["Our DFT code, r²SCAN single point, 62 runs (spin-polarised): from 12 s (14 atoms, 192 k-points) to 87 s (28 atoms, 96 k-points) on 16 vCPUs, summing to 53 min.", "phonopy, phonon spectrum and thermal properties from given force constants (14 atoms): 3 s on 4 vCPUs (AMD EPYC).", "phonopy, phonon density of states from given force constants (14 atoms): 2 s on 4 vCPUs (AMD EPYC).", "Together these used 14 vCPU-hours."]}}